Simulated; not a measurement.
{"material": "amorphous Si₇₉N₁₆H₅ at 2.418 g/cm³", "family": "covalent amorphous films", "design": {"base": "Si", "second": "H", "second_percent": 5, "third": "N", "third_percent": 16, "fourth": null, "fourth_percent": 0, "packing": 99}, "nominal_atomic_percent": {"H": 5.0, "N": 16.0, "Si": 79.0}, "method": "One cell of this glass, which learned potentials quenched from the melt and DFT then relaxed. One cell's values scatter about the glass's. Springs hindered gas molecules from forming while it was hot, and where there is Si they also hinder any O from bonding to C or H. The density is an input. So fast a quench leaves far more dangling bonds than a real film has, and the composition may really crystallise or unmix. VASP then calculated the cells in r²SCAN+rVV10 at one k-point, without spin. A cell counts as relaxed if no force is over 0.15 eV/Å. A learned potential proposes how the ions follow a strain or a field, and directions in which it slides are pinned. That can leave one cell's modulus a fifth too high. The moduli are Voigt's averages, an upper bound. Neighbours are counted within 0.4 Å of the sum of their covalent radii but not across four-membered rings, and their means are over the atoms other than hydrogen. The mean bond length averages each kind of bond's median, and leaves out bonds to hydrogen. The formation energy is from the elements' crystals and molecules, whose runs had their own cutoff and k-meshes, with no correction. The electrons' responses are plain r²SCAN's. The spectrum is of independent electrons on a finer mesh, with the empty bands raised by HSE06's shift. The index is at 633 nm, from ε∞ in a finite field, with that spectrum's dispersion. A defect's absorption can pull a cell's index below √ε∞.", "check_against_measurements": {"summary": "Against measurements on deposited films, at their measured densities, this method's mean error, and its root-mean-square error in a change, were: Young's modulus 15% high and 31% (9 cases, and 4 with no value); index 31% high and 76% (10 cases, and 7 with no value); dielectric constant κ 4% low and 23% (13 cases, and 1 with no value). Over amorphous materials of all sorts, they were 1% high and 2% for 50 bond lengths, and 1% high and 13% for 53 coordination numbers. The index did no better than predicting no change. No formation energy or thermal conductivity was compared.", "properties": {"Young's modulus": {"bar": "missed, with an error in a change of 31%, against a bar of 22% and 143% for predicting no change", "least_change_taken_as_resolved": "37%"}, "dielectric constant κ": {"bar": "missed, with an error in a change of 23%, against a bar of 15% and 40% for predicting no change", "least_change_taken_as_resolved": "27%"}, "mean bond length": {"bar": "missed, with an error in a change of 2.7% among films, against a bar of 2% and 22% for predicting no change", "least_change_taken_as_resolved": "4%"}, "mean coordination number": {"bar": "missed, with an error in a change of 13% (15% among films), against a bar of 10% and 69% for predicting no change", "least_change_taken_as_resolved": "17%"}}, "failed": {"refractive index": "an error in a change of 76%, against a bar of 3.5% and 18% for predicting no change"}}, "atoms_in_the_cell": {"H": 5, "N": 17, "Si": 83}, "density_g_per_cm3": 2.418, "youngs_modulus_gpa": 137.014, "mean_coordination": 3.81, "mean_bond_length_angstrom": 2.196, "formation_energy_ev_per_atom": -0.088, "pressure_gpa": 0.111, "bulk_modulus_gpa": 86.978, "shear_modulus_gpa": 55.361, "failures": [], "structure_from_the_learned_potential": {"cubic_cell_side_angstrom": 12.091, "positions_angstrom": {"H": [[5.811, 0.459, 6.618], [10.167, 4.255, 6.509], [10.387, 2.993, 8.238], [8.292, 0.598, 7.745], [12.085, 2.851, 0.621]], "N": [[8.161, 1.045, 11.574], [4.775, 8.279, 7.96], [2.533, 7.063, 9.068], [8.377, 3.25, 9.801], [10.608, 1.711, 10.423], [4.79, 5.525, 9.079], [11.538, 11.206, 9.772], [0.472, 9.919, 0.251], [10.929, 4.614, 9.913], [6.382, 10.519, 8.162], [7.455, 5.881, 9.369], [10.395, 9.211, 10.474], [10.34, 11.597, 0.161], [9.147, 10.325, 8.035], [7.395, 10.702, 5.666], [4.595, 10.35, 5.894], [3.77, 6.129, 6.57]], "Si": [[5.07, 5.044, 6.098], [11.866, 0.805, 9.634], [7.156, 11.023, 3.938], [1.78, 1.273, 10.754], [11.244, 10.462, 11.325], [1.758, 9.396, 3.763], [0.899, 6.401, 11.958], [3.349, 2.516, 1.693], [0.341, 10.209, 2.03], [3.814, 2.315, 8.509], [2.784, 2.37, 6.29], [5.986, 11.077, 6.573], [1.506, 8.664, 11.613], [0.952, 11.62, 6.712], [9.873, 1.114, 11.854], [8.021, 7.413, 8.717], [7.461, 10.029, 0.615], [10.631, 9.959, 8.896], [6.136, 8.922, 8.83], [1.548, 7.091, 3.885], [7.499, 4.018, 0.884], [7.276, 2.733, 2.829], [8.414, 0.628, 2.953], [4.117, 11.167, 0.977], [2.126, 0.474, 4.982], [10.081, 3.145, 9.66], [6.822, 9.081, 2.789], [3.602, 10.846, 4.536], [5.257, 2.203, 10.7], [2.28, 0.619, 0.943], [5.6, 5.302, 0.334], [0.888, 0.349, 2.83], [11.41, 2.0, 3.411], [3.443, 0.126, 9.472], [8.774, 3.71, 6.524], [8.725, 7.76, 2.348], [0.322, 9.72, 5.634], [9.687, 5.781, 3.167], [5.937, 6.127, 10.267], [10.311, 9.475, 2.716], [9.54, 7.711, 10.525], [5.76, 8.364, 11.06], [11.909, 8.501, 7.569], [9.37, 1.426, 6.687], [8.107, 4.398, 4.335], [7.643, 4.3, 8.622], [6.825, 6.208, 5.071], [5.066, 12.034, 11.111], [8.575, 7.355, 6.459], [7.853, 11.274, 8.735], [3.372, 7.356, 5.372], [5.076, 2.043, 3.199], [0.325, 3.789, 4.542], [9.723, 4.764, 1.045], [2.271, 3.986, 3.18], [3.971, 6.741, 8.186], [4.341, 6.851, 1.66], [11.645, 1.274, 7.387], [3.837, 8.824, 0.35], [7.917, 7.852, 0.08], [11.612, 6.013, 4.576], [1.625, 5.726, 9.776], [5.091, 11.782, 3.074], [2.176, 5.963, 1.94], [10.768, 5.775, 11.258], [7.351, 11.673, 11.023], [5.377, 4.091, 8.201], [5.283, 7.496, 3.754], [9.967, 0.625, 4.622], [8.762, 9.793, 6.337], [4.021, 3.689, 11.931], [11.884, 5.072, 8.46], [1.565, 8.544, 9.208], [7.473, 2.578, 11.127], [0.661, 3.283, 6.843], [10.743, 2.679, 1.283], [9.295, 11.121, 1.496], [2.395, 10.527, 8.22], [2.531, 3.517, 10.139], [4.028, 3.521, 4.703], [10.862, 6.548, 6.792], [10.396, 10.406, 4.826], [3.75, 9.207, 6.86]]}}, "structure_relaxed_by_dft": {"cubic_cell_side_angstrom": 12.091, "positions_angstrom": {"H": [[5.686, 0.445, 6.667], [10.194, 4.469, 6.505], [10.378, 2.985, 8.208], [7.658, 0.567, 8.407], [0.033, 2.908, 0.55]], "N": [[8.161, 1.026, 11.554], [4.769, 8.2, 7.923], [2.533, 7.048, 9.068], [8.372, 3.249, 9.778], [10.604, 1.71, 10.411], [4.786, 5.451, 9.038], [11.529, 11.222, 9.779], [0.478, 9.911, 0.268], [10.921, 4.626, 9.861], [6.32, 10.452, 8.178], [7.447, 5.865, 9.318], [10.389, 9.22, 10.469], [10.352, 11.595, 0.185], [9.105, 10.41, 8.067], [7.374, 10.776, 5.705], [4.62, 10.274, 5.865], [3.748, 6.071, 6.545]], "Si": [[5.099, 5.034, 6.077], [11.873, 0.815, 9.62], [7.199, 11.036, 3.969], [1.77, 1.264, 10.763], [11.246, 10.464, 11.33], [1.786, 9.416, 3.791], [0.893, 6.401, 11.979], [3.337, 2.485, 1.654], [0.355, 10.208, 2.053], [3.769, 2.329, 8.462], [2.788, 2.431, 6.212], [5.949, 11.073, 6.609], [1.52, 8.663, 11.628], [0.989, 11.68, 6.723], [9.877, 1.106, 11.848], [8.016, 7.421, 8.721], [7.486, 10.05, 0.725], [10.596, 10.004, 8.895], [6.095, 8.863, 8.825], [1.549, 7.104, 3.859], [7.486, 3.983, 0.85], [7.326, 2.727, 2.815], [8.487, 0.638, 3.005], [4.133, 11.151, 0.983], [2.166, 0.471, 4.963], [10.078, 3.137, 9.633], [6.844, 9.083, 2.85], [3.642, 10.847, 4.521], [5.222, 2.15, 10.711], [2.282, 0.568, 0.929], [5.605, 5.277, 0.307], [0.884, 0.355, 2.83], [11.446, 2.042, 3.343], [3.456, 0.135, 9.489], [8.911, 3.682, 6.498], [8.723, 7.733, 2.33], [0.33, 9.788, 5.653], [9.698, 5.752, 3.131], [5.929, 6.069, 10.221], [10.336, 9.454, 2.761], [9.524, 7.733, 10.52], [5.708, 8.294, 11.033], [11.909, 8.552, 7.581], [9.384, 1.37, 6.743], [8.143, 4.386, 4.353], [7.678, 4.287, 8.562], [6.872, 6.217, 5.105], [5.087, 11.967, 11.108], [8.577, 7.456, 6.455], [7.747, 11.228, 8.839], [3.36, 7.306, 5.349], [5.109, 2.049, 3.115], [0.346, 3.811, 4.52], [9.711, 4.756, 0.981], [2.304, 3.961, 3.169], [3.948, 6.681, 8.169], [4.366, 6.821, 1.671], [11.674, 1.322, 7.375], [3.85, 8.804, 0.37], [7.89, 7.882, 0.072], [11.619, 6.031, 4.557], [1.601, 5.722, 9.788], [5.126, 11.785, 3.063], [2.191, 5.936, 1.926], [10.765, 5.789, 11.209], [7.364, 11.598, 11.097], [5.411, 4.024, 8.157], [5.295, 7.476, 3.768], [10.058, 0.74, 4.653], [8.765, 9.903, 6.357], [3.988, 3.69, 11.897], [11.888, 5.112, 8.418], [1.59, 8.562, 9.217], [7.467, 2.545, 11.071], [0.675, 3.322, 6.83], [10.786, 2.699, 1.216], [9.337, 11.118, 1.555], [2.437, 10.534, 8.196], [2.496, 3.508, 10.109], [4.109, 3.534, 4.634], [10.843, 6.593, 6.768], [10.406, 10.503, 4.835], [3.757, 9.148, 6.838]]}}, "run_times": ["melt and quenches on learned NEPs in LAMMPS, and an anneal on PET-MAD-S 1.6, 6 runs (104 to 105 atoms): 4,062 to 5,066 s each on 4 vCPUs (AMD EPYC).", "r²SCAN+rVV10 relaxation in VASP, 6 runs (104 to 105 atoms): 424 to 1,007 s each on 16 vCPUs (AMD EPYC, Intel Xeon).", "r²SCAN response to a field in VASP, 3 runs (104 to 105 atoms): 1,109 to 3,440 s each on 16 vCPUs (AMD EPYC, Intel Xeon).", "r²SCAN+rVV10 force constants in VASP, 3 runs (104 to 105 atoms): 529 to 1,069 s each on 16 vCPUs (AMD EPYC, Intel Xeon).", "r²SCAN+rVV10 elastic constants in VASP, 6 runs (104 to 105 atoms): 894 to 1,395 s each on 16 vCPUs (AMD EPYC, Intel Xeon).", "HSE06 levels in VASP, 4 runs (104 to 105 atoms): 100 to 138 s each on 16 vCPUs (AMD EPYC, Intel Xeon).", "r²SCAN optical spectrum in VASP, 4 runs (104 to 105 atoms): 649 to 1,624 s each on 16 vCPUs (AMD EPYC).", "r²SCAN response to a field in VASP, with no result: 56 s on 16 vCPUs (Intel Xeon)."]}